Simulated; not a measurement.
{"property": "charge levels of a point defect", "host": "wurtzite GaN", "formula": "GaN", "space_group": "P6_3mc", "defect": "an interstitial Be", "symbol": "Be_i", "method": "The defects' values and the gaps are calculated by DFT, and not measured. The main ones are the hybrid HSE06's, with r²SCAN's beside them where those were obtained. The program is the DFT code, a plane-wave PAW code, at 420 eV, with one mean-value k-point in each supercell. In every functional the cell is held at r²SCAN's lattice, and the host's sites and the distances between them are r²SCAN's. At each charge r²SCAN relaxed many starts in the small cell (sites, bonds made or broken, spins and random moves), and the best of those in the main cell. HSE06 then relaxed the best few at the charges that might be stable, with further starts where a carrier might settle on one atom. Charged cells have Kumagai and Oba's correction (Phys. Rev. B 89, 195205), by our own code, with the static permittivity. Band edges are the perfect crystal's in the same functional, a hybrid's from a coarse mesh plus r²SCAN's change to a fine one, and they aren't shifted to the measured gap. As a check of the size, r²SCAN's lowest structures were relaxed again in the large cell. There is no spin–orbit coupling, dispersion term or vibrational energy. Each run's spin is collinear and fixed. Open shells with no net spin were tried only on dangling bonds in a covalent crystal, or where some moments had turned over by themselves. Holes on separate anions were mostly tried only with parallel spins, so their net spin is undecided.", "known_error": "Against 60 measured levels of pairs, most of them in Si and none a deep one in an oxide, this method's HSE06 missed by 0.09 eV on average and by at most 0.42, so close levels or spins may be in the wrong order, and 14 of the 60 came out metastable or at or beyond a band's edge. Against 18 measured binding energies HSE06 missed by 0.21 eV on average and by at most 0.74, nearly always binding too strongly. Other functionals' values weren't checked against measurements. Levels in wide-gap oxides and nitrides are probably less sure, since they move with the share of exact exchange. The large cell moved about 95% of r²SCAN's levels and bindings by 0.09 eV or less, though it tends to move a layered host's further. Searching 61 defects again, with three times the random moves, found a lower state in HSE06 for 5 of them, by 0.2 to 0.5 eV, and at 7 of 183 stable charges.", "definitions": "Each charge has the lowest sites, shape and spin that were found for it, so a level may join states on unlike sites. Levels are thermodynamic. Stable charges, structures and unlabelled values are HSE06's. A level at or just beyond an edge is of a localised state, and may lie inside the real gap, above all where HSE06's is too narrow. Another functional's values are for the same charges, from its own valence band, and may lie outside its own gap. They're left out where no such state was obtained in it, or its lowest isn't counted. A state isn't counted if a carrier has over 30% of its weight spread on the far half of the atoms, so shallow, hydrogen-like levels are missing, and such a donor or acceptor shows as charged across the gap. Nor is one in which the host breaks down at an extreme charge, by joining its anions with more holes than the parts bring or by further atoms leaving their sites, though most that have a milder charge's shape do count, as do most pairs with v_O at +2. Such states weren't searched in full. A state's energy is its cell's less the perfect cell's, with its electrons exchanged at the valence band's top and no reservoir for its atoms. Its nearest atoms are in Å from its middle. An atom's moment is the spin in its share of the cell, which can be a neighbour's dangling bond's. A small v is a vacancy.", "notes_with_values_in_HSE06_unless_they_name_another_method": [], "band_gap_eV": {"HSE06": 3.2, "r2SCAN": 2.35}, "stable_charges_in_HSE06": [2], "charge_transition_levels": [], "states": [{"method": "HSE06", "charge": 2, "stable_for_fermi_levels_eV": [0.0, 3.2], "net_spin_μB": 0, "structure": "One Be lies between the sites, with 3 N at 1.67 to 1.68 Å and 6 Ga at 2.26 to 2.60 Å.", "energy_eV": {"HSE06": -94.82}, "of_which_Kumagai_Oba_correction_eV": 0.75, "nearest_atoms": ["Be 0.00 0.00 0.00", "N -1.44 -0.83 0.22", "N 1.44 -0.83 0.22", "N 0.00 1.66 0.22", "Ga 0.00 -2.03 1.00", "Ga -1.75 1.02 1.00", "Ga 1.76 1.02 1.00", "Ga 1.61 -0.93 -1.81", "Ga 0.00 1.86 -1.81", "Ga -1.62 -0.93 -1.82"]}, {"method": "HSE06", "charge": 1, "stable_for_fermi_levels_eV": null, "net_spin_μB": 1, "structure": "One Be lies between the sites, with 3 N at 1.61 to 1.76 Å and 3 Ga at 2.22 to 2.31 Å. Of the host's other atoms, these have drawn together: Ga–Ga from 3.18 to 2.64 Å and Ga–Ga from 3.18 to 2.59 Å. Of the host's other atoms, these have drawn apart: Ga–N from 1.95 to 2.89 Å. Its largest moments, in μB, are 0.31 on Ga and 0.10 on N.", "energy_eV": {"HSE06": -90.743}, "of_which_Kumagai_Oba_correction_eV": 0.209}, {"method": "HSE06", "charge": 0, "stable_for_fermi_levels_eV": null, "net_spin_μB": 0, "structure": "One Be lies between the sites, with 3 N at 1.54 to 1.85 Å and 3 Ga at 2.16 to 2.39 Å. Of the host's other atoms, these have drawn together: Ga–Ga from 3.18 to 2.35 Å. Of the host's other atoms, these have drawn apart: Ga–N from 1.95 to 3.17 Å and Ga–N from 1.95 to 2.88 Å.", "energy_eV": {"HSE06": -88.011}, "of_which_Kumagai_Oba_correction_eV": 0}], "search": {"charges_tried": [0, 1, 2, 3, 4], "r2SCAN_relaxations_in_the_small_cell": 254, "r2SCAN_relaxations_in_the_main_cell": 19, "HSE06_relaxations": 6}, "host_crystal": {"lattice": "relaxed in r²SCAN", "primitive_cell_Å": ["3.1830 0.0000 0.0000", "-1.5915 2.7566 0.0000", "0.0000 0.0000 5.1833"], "atoms_Å": ["Ga 0.0000 1.8377 0.0001", "Ga 1.5915 0.9189 2.5917", "N 0.0000 1.8377 1.9530", "N 1.5915 0.9189 4.5447"], "static_permittivity_in_r2SCAN_xx_yy_zz": [9.6, 9.6, 10.6], "supercells": {"small": {"atoms": 72, "nearest_image_Å": 9.9}, "main": {"atoms": 156, "nearest_image_Å": 12.6, "matrix": [[3, -1, 1], [-2, -3, 2], [1, -2, -2]], "k_point": [0.23, 0.27, 0.25]}, "large": {"atoms": 312, "nearest_image_Å": 16.4}}}, "run_times": ["search of many r²SCAN relaxations, four at a time, in the small cell, 5 runs (73 atoms): 545 to 1,441 s each on 16 vCPUs (AMD EPYC).", "r²SCAN relaxation, in the main cell, 20 runs: 49 to 282 s each on 8 vCPUs (AMD EPYC).", "HSE06 band edges, in the primitive cell (4 atoms): 11 s on 32 vCPUs (AMD EPYC).", "r²SCAN band edges, in the primitive cell, 2 runs (4 atoms): 6 to 9 s each on 32 vCPUs (AMD EPYC).", "HSE06 relaxation, in the main cell, 7 runs: 6 to 16 s each on one H100.", "r²SCAN relaxation, in the large cell: 58 s on 32 vCPUs (AMD EPYC).", "r²SCAN relaxation, in the large cell, 2 runs: 6 to 7 s each on one H100."]}